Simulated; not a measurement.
{"formula": "Rb2Sr2NpS6", "space_group": "C2/m", "property": "band gap", "method": {"name": "HSE06, without phonons or spin–orbit coupling", "program": "dft", "known_error": "We have no test on such magnets, and in our tests on four magnetic dioxides of actinides HSE06 missed the measured gap by 0.3 eV on average."}, "notes": ["Whether the gap is direct is judged in the zone of the magnetic cell, which is twice as large as the crystal's primitive cell and folds its bands.", "Spin–orbit coupling, which is left out, splits a partly filled f shell, and may change this gap markedly.", "The remaining notes are on the crystal's structure and ground state.", "A partly filled 5f shell has several states in r²SCAN, and a calculation can end in one that is up to 0.1 eV per atom above the lowest, with another gap and another ranking of the magnetic orders.", "The ground state's moments on neptunium are the spins alone, without the orbital moments that spin–orbit coupling brings. The real moments on neptunium, and their order, may be quite different, or they may vanish.", "r²SCAN puts the filled 5f levels of neptunium too high and the empty ones too low, so the real gap may be much wider than r²SCAN's.", "r²SCAN+rVV10 can choose the wrong magnetic order, or give one to a crystal that really has none."], "values": {"band_gap_eV": 1.74, "gap_type": "indirect, but nearly direct", "least_direct_gap_eV": 1.76, "band_gap_with_spin_orbit_eV": null}, "structure": {"cell": {"a": 7.317, "b": 12.346, "c": 8.027, "beta": 108.35}, "sites": [["Rb", "4g", 0, 0.1771, 0], ["Sr", "4h", 0, 0.3357, 0.5], ["Np", "2c", 0, 0, 0.5], ["S", "4i", 0.2185, 0, 0.3061], ["S", "8j", 0.2126, 0.1469, 0.6933]], "relaxed_in": "r²SCAN+rVV10", "starting_structure": "a calculated one from the Alexandria database"}, "ground_state": {"method": "r²SCAN+rVV10", "program": "dft", "energy_above_hull_meV_per_atom": 99, "band_gap_eV": 1.28, "band_gap_with_spin_orbit_eV": 1.22, "magnetic_order": "antiferromagnetic"}, "notes_on_the_results": {"notes": ["HSE06 with spin–orbit coupling isn't set up here for magnets. The change that the coupling makes in r²SCAN+rVV10 would leave a gap of 1.69 eV, but what it does to this partly filled shell there needn't hold in HSE06.", "The remaining notes are on the crystal's structure and ground state.", "The spins lie 7.2 Å or more apart and hardly couple, so they would be paramagnetic at all but the lowest temperatures."]}, "run_times": {"this_property": ["HSE06 single point with band energies (22 atoms, 12 k-points, bands at 6 k-points, spin-polarised): 19 min on 32 vCPUs (Intel Xeon).", "PBEsol+U single point, 2 runs (22 atoms, 4 k-points, spin-polarised): 33 to 40 s each on 4 vCPUs (Intel Xeon).", "PBEsol+U search for the lowest filling of the orbitals (22 atoms, 4 k-points, spin-polarised, light settings): 39 s on 4 vCPUs (Intel Xeon).", "HSE06 single point (22 atoms, 12 k-points, spin-polarised): 7.0 min on 32 vCPUs (Intel Xeon).", "Together these used 14 vCPU-hours."]}}